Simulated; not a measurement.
{"formula": "Mg4Sb2O9", "space_group": "P-3c1", "property": "point defect", "of": {"defect": "W on Sb's site"}, "method": {"name": "HSE06 supercell at one k-point, with the atoms held where r²SCAN left them after a search in PBEsol, and corrected for its size", "program": "VASP 6.6.1, with our DFT code for the band gap and the permittivities, and pydefect 0.10.1 for the correction"}, "notes": ["Charges from +1 to −1 were calculated, in a supercell of 120 atoms whose images lie 10.3 Å apart. There, at one mean-value k-point, away from Γ, VASP relaxed twelve defect structures with PBEsol, and then, with r²SCAN, the best at each charge that the defect held. A relaxation stops, often at its first step in the second functional, once it is predicted to gain under 4 meV more in the first or 8 meV in the second, and that gain is counted. One that runs out of steps may have up to 50 meV left. The size correction (after Kumagai and Oba) uses a static permittivity of 8.3 to 11.1 by axis.", "Only the nearest neighbours are listed, so longer bonds may be left out.", "The remaining notes are on the crystal's structure and ground state.", "The gap in r²SCAN is typically 20 to 30% too narrow, by our tests."], "caution": "Some of these results are doubtful; see the notes after them.", "values": {"host_band_gap_eV": 4.82, "stable_charges": [1, 0], "further_charges_may_be_stable": true, "transition_levels": [{"charges": "+1/0", "above_valence_band_eV": 4.0, "below_conduction_band_eV": 0.82}]}, "structure": {"cell": {"a": 5.169, "c": 13.962}, "sites": [["Mg", "4d", "1/3", "2/3", 0.0175], ["Mg", "4d", "1/3", "2/3", 0.3131], ["Sb", "4c", 0, 0, 0.1441], ["O", "6f", 0.2864, 0, 0.25], ["O", "12g", 0.0288, 0.3525, 0.9144]], "relaxed_in": "r²SCAN", "starting_structure": "a calculated one from the Alexandria database"}, "ground_state": {"method": "r²SCAN", "program": "our DFT code", "energy_above_hull_meV_per_atom": 0, "magnetic_order": "none"}, "notes_on_the_results": {"notes": ["VASP then ran HSE06 on two of the defect's structures and on the perfect cell, with the atoms held. Those are the states that were stable in r²SCAN or might become so, with any other spin that lay lowest in PBEsol but that neither of the two could hold, and the hybrid hasn't tested any other charge. The valence-band top is the perfect cell's highest level, moved by r²SCAN's step from its k-point to the true top, and the gap of 4.8 eV is HSE06's by our DFT code. These values leave out spin–orbit coupling, which hardly changes the ground state's gap.", "As the Fermi level rises through the gap, the defect's charge goes from +1 to 0. (+1/0) lies 4.00 eV above the valence-band top and 0.82 eV below the conduction-band bottom. No negative state was found to be stable in the gap (but no starting structure put a second electron into the first one's distortion).", "Counting from the valence-band top, the study from r²SCAN's energies, in the same gap, has (+1/0) at 3.43 eV. That study's energy at a charge of 0 isn't plain r²SCAN's, whose self-interaction tends to spread a carrier. The trapped electron's energy is taken from its orbital, as calculated in the same structure without that carrier. Not all of that study's levels are settled.", "At a charge of +1, it has 6 O at 1.83 to 2.09 Å, where Sb had 6 O at 1.93 to 2.09 Å. At a charge of 0, with one unpaired electron and 84% of the atoms' spin on one W, it has 6 O at 1.83 to 2.14 Å, where Sb had 6 O at 1.93 to 2.09 Å.", "With self-interaction taken out, the study in r²SCAN traps an electron 1.39 eV from the conduction-band bottom, at a charge of 0. Methods can differ by half an eV or more on such a carrier, even on one structure.", "Where W has a partly filled d or f shell, its levels are less sure, since its structures and spins come from semilocal functionals, and a hybrid too can misplace such a shell. At a charge of −1 the extra electrons spread widely from each of the search's usual starting structures that settled in PBEsol, whose conduction band lies too low. So four distorted starting structures were relaxed again at a k-point where that band lies 0.70 eV higher. The lowest structure that kept those electrons localised was relaxed in r²SCAN at the usual k-point, and kept them there too.", "HSE06 often makes so wide a gap too narrow, by a few tenths of an eV or, in the widest, by over 2 eV, so levels may lie further from one edge or both than is given, and one just inside the true gap may be missed."], "on_the_method": {"known_error": "Twenty donors' levels were 0.13 eV from measured ones on average, but the eight deeper than 0.1 eV were 0.3 off and the worst 1.2."}}, "run_times": {"this_property": ["Our DFT code, HSE06 single point (30 atoms, 36 k-points): 46 s on 16 vCPUs (AMD EPYC).", "Our DFT code, r²SCAN single point with band energies (30 atoms, 72 k-points, bands at 4 k-points): 16 s on 4 vCPUs (AMD EPYC).", "Our DFT code, r²SCAN DFPT Γ-point phonons, permittivity and Born charges with their ground state (30 atoms, 36 k-points, further k-points of its own for the field's response): 64 s on 16 vCPUs (AMD EPYC).", "pydefect, finite-size charge corrections, 18 runs: 2 to 6 s each on 4 vCPUs, summing to 53 s.", "Its runs, timed or not, include those on the perfect crystal, and the semilocal search for the defect's structures."]}}